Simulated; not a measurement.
{"formula": "Rb3Bi2ScSe6", "space_group": "C2/m", "property": "refractive index and optical absorption", "method": {"name": "r²SCAN with spin–orbit coupling, by independent particles, with the shift that would give HSE06's gap without the coupling, and without excitons, local fields or phonons", "program": "dft", "known_error": "In our tests it missed 15 measured gaps of compounds of Tl, Pb or Bi by 0.4 eV on average, mostly too low, and eight refractive indices were 4% too high."}, "notes": ["Each transition is smeared by 0.1 eV, which limits how well an onset is placed.", "The remaining notes are on the crystal's structure and ground state.", "Without spin–orbit coupling, the gap in r²SCAN+rVV10 of a compound of Pb, Bi or Po can be far wider than the real one, as it is in PbTe and Bi₂Te₃.", "With spin–orbit coupling a gap in r²SCAN+rVV10 is usually too narrow, so it needn't be nearer the real one than the gap without."], "caution": "Some of these results are doubtful; see the notes after them.", "values": {"refractive_index_at_long_wavelengths": 2.89, "electronic_permittivity": 8.36, "refractive_index_at_589_nm": 4.28, "refractive_index_at_589_nm_by_polarisation": {"perpendicular to the ab plane": 3.2, "along a": 4.73, "along b": 4.75}, "birefringence_at_long_wavelengths": 0.419, "birefringence_at_589_nm": 1.553, "abbe_number": null, "onset_of_direct_absorption_at_1_per_μm_eV": 1.96, "onset_above_band_gap_eV": 0.26, "onset_of_direct_absorption_at_10_per_μm_eV": 2.07, "direct_absorption_at_589_nm_per_μm": 15, "efficiency_of_an_ideal_solar_cell_0.5_μm_thick_by_direct_absorption_percent": 21.4}, "structure": {"cell": {"a": 7.29, "b": 12.615, "c": 8.235, "beta": 107.14}, "sites": [["Rb", "2a", 0, 0, 0], ["Rb", "4g", 0, 0.3268, 0], ["Bi", "4h", 0, 0.1659, 0.5], ["Sc", "2d", 0, 0.5, 0.5], ["Se", "4i", 0.2527, 0, 0.6997], ["Se", "8j", 0.2225, 0.343, 0.6969]], "relaxed_in": "r²SCAN+rVV10", "starting_structure": "a calculated one from the Alexandria database"}, "ground_state": {"method": "r²SCAN+rVV10", "program": "dft", "energy_above_hull_meV_per_atom": 3, "magnetic_order": "none"}, "notes_on_the_results": {"notes": ["Every transition is moved up by 0.25 eV, which without the coupling would make the least direct gap 2.30 eV, as in HSE06. The coupling narrows r²SCAN's least direct gap by 0.53 eV, to 1.52 eV, which the shift makes 1.77 eV. It narrows r²SCAN's band gap by 0.53 eV, and the same change turns the 2.24 eV in HSE06 into 1.70 eV.", "The absorption at 589 nm is rough: near that height above the edge, a sum on this k-mesh without the coupling can give over three times the converged absorption. The absorption that is given below without the coupling is the converged one.", "The polarisations' onsets lie close together: their spread, from where one reaches 1 per μm to where all do, is 0.07 eV.", "Up to 9 eV, the mean ε₂, smoothed by 0.1 eV, has peaks of 8.2 at 2.2 eV, 10 at 2.9 eV and 10 at 5.2 eV.", "Light of 589 nm lies above the direct gap, so the index there is the real part of a complex one, which we haven't tested and which can change fast with the wavelength. The mean index doesn't rise from 656 nm to 486, where it is 3.61 and 3.53, so it has no Abbe number.", "Sunlight (AM1.5G) offers 22.4 mA/cm² above the band gap of 1.70 eV, of which a film 500 nm thick on a mirror, with no reflection at its front, absorbs 16.7 by direct transitions. With only the radiative loss of a perfect absorber with that gap, a film's efficiency would be 21.4%.", "Without the coupling, by the same functional and shift, absorption would reach 1 per μm at 2.62 eV, which is 0.38 eV above its band gap of 2.24 eV; the spread between polarisations would be 0.09 eV; the index at 589 nm would be 3.20; a film's efficiency would be 8.9%."]}, "run_times": {"this_property": ["r²SCAN single point, 2 runs (12 atoms): 16 s (24 k-points) and 39 s (5×5×5 k-mesh) on 4 vCPUs (Intel Xeon).", "r²SCAN single point with band energies, 2 runs (12 atoms, 24 k-points): 6 s (bands at 57 k-points) and 20 s (bands at 77 k-points) on 16 vCPUs.", "HSE06 single point with band energies (12 atoms, 30 k-points, bands at 6 k-points): 16 s on 16 vCPUs (AMD EPYC).", "r²SCAN+SOC single point with band energies (12 atoms, 24 k-points, with a search for the band edges over many further k-points): 12 s on 16 vCPUs (AMD EPYC).", "r²SCAN+SOC single point with independent-particle optics (12 atoms, 100 k-points, 800-point k-mesh for the optics, 302 bands): 17 min on 16 vCPUs (Intel Xeon).", "r²SCAN single point with independent-particle optics (12 atoms, 100 k-points, 800-point k-mesh for the optics, 151 bands): 33 s on 16 vCPUs (AMD EPYC).", "r²SCAN single point with independent-particle optics (12 atoms, 48 k-points, 151 bands, k·p interpolation between the k-points): 2.5 min on 4 vCPUs (Intel Xeon).", "Together these used 5.1 vCPU-hours."]}}